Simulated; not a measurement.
{"formula": "LaRh2Sn2", "space_group": "P4/nmm", "property": "Bader charges", "method": {"name": "r²SCAN, with Bader's analysis of the density", "program": "our DFT code", "known_error": "In our tests on over 100 crystals, our DFT code's and VASP's mean charges of an element differed by 0.01 e in the median, and by about 0.3 e at most, in perchlorates, where our DFT code's match a calculation with all the electrons."}, "notes": ["Sites are numbered by element in the order of the structure's list, and are given only where an element's atoms differ by 0.05 e or more.", "A Bader charge is not an oxidation state: in a salt it's usually smaller, and in an alloy it also counts how the atoms share the space.", "Our own script averages the atoms' charges, and gives any maximum of the density on a bond between two like atoms of a non-metal or metalloid to those atoms.", "Electrons between the atoms, as in an electride, count as an atom's unless the density has a maximum there.", "The values leave out spin–orbit coupling."], "structure": {"origin_choice": 2, "cell": {"a": 4.511, "c": 10.726}, "sites": [["La", "2c", 0.25, 0.25, 0.2497], ["Rh", "2a", 0.75, 0.25, 0], ["Rh", "2c", 0.25, 0.25, 0.6313], ["Sn", "2b", 0.75, 0.25, 0.5], ["Sn", "2c", 0.25, 0.25, 0.8727]], "relaxed_in": "r²SCAN", "starting_structure": "a calculated one from the Open Quantum Materials Database"}, "values": {"mean_charges_e": {"La": 1.61, "Rh": -1.01, "Sn": 0.2}, "charges_of_unlike_sites_e": {"Rh1": -0.81, "Rh2": -1.2}, "mean_basin_volumes_Å3": {"La": 22.6, "Rh": 22.4, "Sn": 20.9}}, "ground_state": {"method": "r²SCAN", "program": "our DFT code", "energy_above_hull_meV_per_atom": 0, "magnetic_order": "none"}, "run_times": {"this_property": ["Our DFT code, r²SCAN single point with Bader charges (10 atoms, 384 k-points): 35 s on 4 vCPUs (AMD EPYC)."]}}